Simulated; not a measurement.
{"formula": "CaFe2O4", "space_group": "Fd-3m", "property": "relaxed structure and formation energy", "method": {"name": "r²SCAN+U (U = 2.5 eV on Fe)", "program": "dft", "known_error": "On oxides and halides with a U in our tests, it missed measured formation enthalpies by 0.03 eV per atom and volumes by 1% on average. Its competing phases and elements may have used any of our builds. Put on one zero, their energies agreed within 0.13 meV per atom in nine of ten, but about one magnetic run in fifty ended in another state."}, "notes": ["A learned potential took the relaxation's first steps, and DFT finished it. No distortion of lower symmetry was looked for, except any that an order of spins or orbitals brings, so the crystal may be unstable against one.", "The hull is built from a list of measured and predicted phases of these elements, in the same method. Most of those were relaxed by a learned potential and then loosely by DFT, which in a few left the potential's cell as it was.", "The energies of the metals with a U, and of O₂, F₂ and Cl₂, each have a shift that is fitted to measured formation enthalpies.", "The formation energy is relative to fcc Ca, Fe's fitted energy and O₂'s fitted energy.", "Its gap is called direct or indirect in the zone of the magnetic cell, which is twice as large as the crystal's primitive cell and folds its bands.", "In our tests on oxides, the gap in r²SCAN with a U missed measured ones by 0.5 eV on average, and was about as often too wide as too narrow.", "r²SCAN+U can choose the wrong magnetic order, or give one to a crystal that really has none."], "caution": "Some of these results are doubtful; see the notes after them.", "values": {"formation_energy_eV_per_atom": -2.108, "energy_above_hull_meV_per_atom": 84, "band_gap_eV": 2.45, "gap_is_direct": true, "least_direct_gap_eV": 2.45, "density_g_per_cm3": 4.2, "volume_Å3_per_atom": 12.2, "magnetic_order": "antiferromagnetic", "kind_of_order_is_decided_in_this_method": true, "net_moment_μB_per_formula_unit": 0.0, "dimensions_of_bonding": 3, "is_polar": false, "nearest_neighbours_Å": {"Fe–O": 2.06, "Ca–O": 2.18}, "neighbours": {"Ca": "4 O at 2.18 Å [CaO₄ tetrahedron]", "Fe": "6 O at 2.06 Å [FeO₆ octahedron, angles 81 to 99°]", "O": "3 Fe at 2.06 Å and 1 Ca at 2.18 Å"}, "shortest_distances_of_other_pairs_Å": {"Fe–Fe": 3.11, "Ca–Fe": 3.65, "Ca–Ca": 3.81}, "lowest_mixture_of_other_formulas": [{"formula": "Ca2Fe2O5", "space_group": "Pnma", "share_of_atoms": 0.643, "formation_energy_eV_per_atom": -2.452, "structure_is_from": "the Materials Project"}, {"formula": "Fe2O3", "space_group": "R-3c", "share_of_atoms": 0.357, "formation_energy_eV_per_atom": -1.703, "structure_is_from": "the Materials Project"}], "energy_above_that_mixture_meV_per_atom": 76}, "measured": ["Measured on CaFe2O4 (orthorhombic, Pnma): band gap 1.9 eV.", "Measured on CaFe2O4 (Pnma): band gap 1.9 eV (p-type).", "Measured on CaFe2O4 (Pnma): density 4.68 g/cm³.", "Measured on CaFe2O4 (Pnma): formation enthalpy -363.37 kcal/mol (298 K).", "Measured on CaFe2O4 (Pnma): formation enthalpy -1530.9 kJ/mol (298 K).", "Measured on CaFe2O4 (Pnma): formation enthalpy -1476.5 kJ/mol (298 K)."], "structure": {"origin_choice": 2, "cell": {"a": 8.807}, "sites": [["Ca", "8a", 0.125, 0.125, 0.125], ["Fe", "16d", 0.5, 0.5, 0.5], ["O", "32e", 0.268, 0.268, 0.268]], "relaxed_in": "r²SCAN+U (U = 2.5 eV on Fe)", "before_relaxation": {"source": "a calculated one from the Alexandria database", "space_group": "Fd-3m", "origin_choice": 2, "cell": {"a": 8.889}, "sites": [["Ca", "8a", 0.125, 0.125, 0.125], ["Fe", "16d", 0.5, 0.5, 0.5], ["O", "32e", 0.2674, 0.2674, 0.2674]]}}, "notes_on_the_results": {"notes": ["Through its 4 O, Ca shares corners with 12 Fe. Through its 6 O, Fe shares edges with 6 Fe, and corners with 6 Ca.", "The crystal lies 84 meV per atom above another structure of this formula, one from the Materials Project in space group Pnma. That structure has a formation energy of −2.192 eV per atom and 10.7 Å³ per atom, and is listed with 28 atoms in its primitive cell. On its own mesh of k-points, that structure's gap is 2.0 eV in r²SCAN+U (a full calculation may find another magnetic order, and a gap that differs by about 1 eV). The Materials Project or the COD lists a sample in that space group.", "In its magnetic order, a distortion strains the crystal by up to 0.8% and shifts atoms by up to 0.01 Å, which is averaged out in the structure that is given.", "Occupations of the d shells' natural orbitals, out of 1 for each spin, with U = 2.5 eV on Fe: Fe, majority 1.00 × 3, 0.99 × 2 and minority 0.28, 0.27, 0.09, 0.07 × 2."]}, "run_times": {"relaxation_and_ground_state": ["The learned potential PET-OMat, first guess at the structure, which DFT may not use (14 atoms): 8 s on 4 vCPUs (AMD EPYC).", "r²SCAN+U single point, 9 runs: from 6 s (14 atoms, 4×4×4 k-mesh, spin-polarised) to 26 s (28 atoms, 32 k-points, spin-polarised, light settings) on 4 vCPUs (Intel Xeon), summing to 2.2 min.", "r²SCAN+U single point (28 atoms, 108 k-points, spin-polarised): 11 s on 16 vCPUs (AMD EPYC).", "r²SCAN+U relaxation (14 atoms, 4×4×4 k-mesh, spin-polarised, 5 steps): 15 s on 4 vCPUs (Intel Xeon).", "r²SCAN+U relaxation (28 atoms, 36 k-points, spin-polarised, 5 steps): 10 s on 16 vCPUs (AMD EPYC).", "r²SCAN+U single point with band energies, 2 runs (28 atoms, 108 k-points, spin-polarised): 30 s (bands at 42 k-points) and 33 s (bands at 13 k-points) on 16 vCPUs (Intel Xeon).", "Together these used 33 vCPU-minutes."]}}